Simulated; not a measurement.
{"title": "Selective deposition: H₂ [hydrogen] on what MoO₂Cl₂ [dichlorodioxomolybdenum] leaves on amorphous MoO₃ with 4.1 OH per nm² (a model of molybdenum's native oxide)", "notation": "A star marks what is bound to the surface. ·H marks a molecule or ligand that has taken up a hydrogen. ·H₂ marks one that has taken up two. Where an atom is called the face's, it may be the fragment's.", "series": [{"series": "Selective deposition: H₂ [hydrogen] on what MoO₂Cl₂ [dichlorodioxomolybdenum] leaves on each surface", "what_changes": "the surface"}, {"series": "Selective deposition: H₂ [hydrogen] on what each precursor leaves on amorphous MoO₃ with 4.1 OH per nm² (a model of molybdenum's native oxide)", "what_changes": "the precursor"}, {"series": "Selective deposition: each co-reactant on what MoO₂Cl₂ [dichlorodioxomolybdenum] leaves on amorphous MoO₃ with 4.1 OH per nm² (a model of molybdenum's native oxide)", "what_changes": "the co-reactant"}], "method": {"slab": "The slab is a free film of fixed area, which a learned potential quenched from the melt, gave three split water molecules on top, and annealed. r²SCAN+rVV10 then relaxed it, and found no lower form in three anneals of 2 ps from 600 K. Its lower part is held, and its back is bare. It carries the product of the fastest first reaction that was found, O–H* + MoO₂Cl₂ → O–MoO₂Cl* + HCl. For this record DFT relaxed all but the 43 held atoms of the slab's 108 (Mo₂₅H₅O₇₇Cl), in a periodic cell of 13.00 by 13.00 Å at 120° (1.46 nm²) that is 27.5 Å high.", "dft": "Plane-wave PAW DFT, with a cutoff of 540 eV (around which the plane waves fade out), the Γ point alone, Gaussian smearing of 0.01 eV and a dipole correction. Each gas is one molecule in a box, at the same cutoff. Structures were converged on r²SCAN+rVV10's own forces, to 0.03 eV/Å unless a doubt says otherwise, by our optimiser, in which a learned potential only chooses the next point. Each energy is then a single point with a search for lower electronic states, magnetic ones included. The values in HSE06-D3(BJ), optB88-vdW, rev-vdW-DF2 and ωB97M-V are such single points on r²SCAN+rVV10's structures, and not those methods' own minima or saddles. ωB97M-V was run only where r²SCAN+rVV10 gives the slab a gap of over 1.2 eV in all the states concerned.", "search_for_poses": "The bound state is the lowest unreacted one that the searches for reactions met, so only places near the reacting sites were tried.", "search_for_reactions": "The sorts of reaction were chosen by rule, from the molecule's groups and the face's sites. Each was searched with the potential PET-MAD (PET-MAD-S 1.6, learned from r²SCAN without spin), with D3(BJ) added, from many docked starts at a few sites of each kind, by climbing from half-made bonds and by driving them. A second search with a learned potential proposed further paths. DFT followed the likeliest paths of the likeliest sorts, going by their tops and by how firmly their products are held. A product is its own path's, and a lower one may lie at another site. A saddle has a negative curvature in DFT, and was followed down on both sides. No barrier was searched for between the gas, the bound state and a path's own start. A lower path, or another reaction altogether, may exist.", "warnings": "The optimiser's points go through the program's interface for dynamics, which can warn of a trajectory's energy whenever the search jumps to an unrelated structure. A real change of electronic state at a given structure shows against its single point, and is then listed as a doubt.", "states": "All of these are r²SCAN+rVV10's, unless a key names another method. An atom's number is its place in the cell, and a bonded neighbour is any atom within about 1.3 times the sum of the covalent radii, which at a saddle can be a mere contact. Energies count from the surface before the step, with any arriving gas far away. An imaginary wavenumber is from DFT's curvature along a direction that the optimiser's model gave, so its size is a lower limit. Atoms' moments are Hirshfeld's. A slab's gap and edges are those of the whole thin slab at its k-points, surface states and underside included, so they aren't the material's own. Where a molecule has no bound empty level, its LUMO is a state of its box. The dipole is the whole cell's, and is positive where its positive end is on top. Positions are those of the molecule and the atoms that hold it, with the vacuum along +z."}, "known_errors": ["This method's transition states missed our check against measurements: r²SCAN+rVV10 put 18 of 19, mostly of small molecules on silicon and metals, lower against the gas than experiments do, and was off by 0.38 eV on average (76% of their mean size, or 3.7 decades in a rate at 250 °C), and rev-vdW-DF2 by 0.30 eV (59%). A second check judged r²SCAN+rVV10's mean errors by pass marks that we fixed beforehand. Its measurements are mostly of small molecules, and its desorptions mostly of weakly bound ones, near 200 K. The 55 free-energy barriers to desorption from metals were 22% off, mostly too high, which passes, but is no better than guessing one value for all (rev-vdW-DF2 was 30% off, mostly too low, and misses). Without Au and Ag r²SCAN+rVV10's error is 32%, which would miss. The 31 on bare oxides and graphite were 18% off, which passes (rev-vdW-DF2 was 29% off, and misses). The 20 prefactors of desorption were 1.5 decades off, mostly too high, which only just passes, but is no better than guessing one value for all. The 16 free-energy barriers to a first reaction on metals were 26% off, mostly too low, which misses (rev-vdW-DF2 was 26% off, mostly too low, and misses). The 14 free-energy barriers to a layer's decomposition on metals were 51% off, mostly too high, which misses, and is no better than guessing one value for all (rev-vdW-DF2 was 50% off, and misses). The worst was four times too high, in a perfect layer that left its fragments no free site, and 3 more layers gave no value. The 10 chances that a precursor reacts at a collision were 4.2 decades off, too high in 8, which misses, and is no better than guessing one value for all (rev-vdW-DF2 was 4.0 decades off, too high in 8, and misses). About half of those references are our estimates from the dose that saturates a face, whereas the calculation is for its best site. The 12 chances that H₂ or CH₄ reacts at a collision with a metal were 1.6 decades off, too high in 12, which passes (rev-vdW-DF2 was 1.0 decades off, too high in 10, and passes). The 43 full layers' densities were 27% off, which misses. On metals the outcome was right for 42 of 43 molecules that react on heating, and 18 of 27 that leave whole, which misses. Another 5 of its slowest cases hadn't ended. No rate was checked for a precursor of Mo, Ru or Hf, on a native oxide, or for any precursor on a layer.", "In r²SCAN+rVV10, 39 bound states moved by 0.02 eV on average (1% of the binding), and by 0.2 eV at most. The tops of 34 fastest reactions moved by 0.11 eV (11% of the barrier): four were lower by 0.1 to 0.5 eV, and three were higher, the worst by 0.8 and 1.2 eV. Once a slower reaction's top fell by 0.5 eV, which made it the fastest. Both searches share their potentials and their rules for sites, so they can miss the same path.", "Outside the rates, energies are electronic ones, extrapolated to no smearing, with no zero-point, thermal or entropy terms and no spin–orbit coupling. They hold for this slab and coverage, and the slab's size wasn't varied for this case.", "The face is one ideal slab, without steps, defects or impurities other than any that its description names, and it carries one such molecule in each cell.", "These are calculated steps on ideal slabs, and no forecast of whether or where a film grows, even where the methods agree. A rule that we built on such steps called 22 of 50 published cases of selective deposition rightly (44%), where always saying “no selectivity” gets 25."], "doubts": ["This is one patch of 1.5 nm² of one glass, whose sites differ from each other and from other patches'. It has a hollow about 5 Å deep. All of its Mo is Mo(VI), where a real native oxide has lower oxides and the metal beneath it, which can take or give electrons.", "The fragment is taken as given. By r²SCAN+rVV10 at 250 °C and 10 Pa it forms at 10^-1.5 s⁻¹ for each site. That first reaction has doubts of its own.", "Some of these results are doubtful; see the notes after them."], "binding": {"value": {"quantity": "adsorption energy, which is negative where it binds. With its sign turned it's the barrier to desorption, if none lies in the way of adsorption", "eV": {"r²SCAN+rVV10": -0.04, "HSE06-D3(BJ)": -0.04, "optB88-vdW": -0.06, "rev-vdW-DF2": -0.05}, "agreement": "The slab's 4 methods with dispersion agree on the sign, and span 0.02 eV, about a value near zero."}, "held_by": "no bond or hydrogen bond, going by distances", "shortest_distances_Å": {"its H to the face's O": 2.76}, "states": {"the surface alone": {"bonded_neighbours_Å": {"Mo105": "O107 1.67, O106 1.71, O8 1.90, O43 2.40, Cl108 2.26", "O107": "Mo105 1.67"}, "bader_charges_e": {"Mo105": 2.62, "O107": -0.74}, "gap_eV": {"r²SCAN+rVV10": 2.37, "HSE06-D3(BJ)": 3.27}, "band_edges_from_the_vacuum_eV": {"r²SCAN+rVV10": {"highest_filled": -8.5, "lowest_empty": -6.13}, "HSE06-D3(BJ)": {"highest_filled": -9.19, "lowest_empty": -5.91}}, "dipole_e_Å": 0.15}, "the free molecule": {"bonded_neighbours_Å": {"H109": "H110 0.74"}, "bader_charges_e": {"H109": 0.0}, "homo_lumo_gap_eV": {"r²SCAN+rVV10": 10.91, "HSE06-D3(BJ)": 11.49}}, "the bound molecule": {"bonded_neighbours_Å": {"Mo105": "O107 1.68, O106 1.68, O8 1.94, O43 2.43, Cl108 2.27", "O107": "Mo105 1.68", "H109": "H110 0.74"}, "bader_charges_e": {"Mo105": 2.58, "O107": -0.75, "H109": 0.01, "sum over the atoms from the gas": 0.0}, "gap_eV": {"r²SCAN+rVV10": 2.1, "HSE06-D3(BJ)": 3.04}, "dipole_e_Å": 0.03}}, "vibrations": {"method": "r²SCAN+rVV10, harmonic, with imaginary wavenumbers written as negative", "moving_atoms": "H2", "zero_point_energy_less_the_reactants_eV": 0.03, "wavenumbers_per_cm": [4412, 167, 147, 134, 48, 39]}, "positions_Å": "O8 -1.42 5.16 16.58; O43 0.07 3.25 15.55; Mo105 0.18 4.64 17.54; O106 -0.05 3.16 18.31; O107 0.15 5.77 18.78; Cl108 2.31 4.85 16.78; H109 -0.87 4.50 21.00; H110 -0.99 3.76 20.98"}, "notes_on_the_binding": ["HSE06-D3(BJ)'s values are less sure, since the program warned of the surface alone and the bound molecule (dispersion reference change)."], "reactions": [{"sort": "transfer of its hydrogen to the fragment's Cl", "equation": "MoO₂Cl* + H₂ → MoHO₂* + HCl", "outcome": "All the structures that it had calculated, on any proposed path, were then linked to their near neighbours. The top that is given is the highest structure on the lowest such chain from the whole molecule to a product of this sort, perhaps at another site. That product is the one given on the surface. The products apart are the first search's, at the same site. Any doubts or notes on a saddle or a path are the first search's. The product has a lower form, which a learned potential found and DFT relaxed, and the way to it wasn't calculated.", "doubts": ["Its top is the highest structure on the lowest way through all that DFT's search calculated, and may be no true saddle."], "values": [{"quantity": "barrier, from the bound molecule to the approximate top", "eV": {"r²SCAN+rVV10": 1.26, "HSE06-D3(BJ)": 1.24, "optB88-vdW": 1.34, "rev-vdW-DF2": 1.29}, "agreement": "The slab's 4 methods with dispersion span 0.10 eV, or 8% of r²SCAN+rVV10's value."}, {"quantity": "energy of the approximate top, from the reactants apart", "eV": {"r²SCAN+rVV10": 1.21, "HSE06-D3(BJ)": 1.2, "optB88-vdW": 1.27, "rev-vdW-DF2": 1.24, "ωB97M-V": 1.3}, "agreement": "The slab's 5 methods with dispersion agree on the sign, and span 0.10 eV, or 8% of r²SCAN+rVV10's value."}, {"quantity": "reaction energy with all the products on the surface, from the reactants apart", "eV": {"r²SCAN+rVV10": 0.92, "HSE06-D3(BJ)": 0.84, "optB88-vdW": 0.95, "rev-vdW-DF2": 0.95, "ωB97M-V": 0.75}, "agreement": "The slab's 5 methods with dispersion agree on the sign, and span 0.20 eV, or 22% of r²SCAN+rVV10's value."}, {"quantity": "reaction energy with the by-product in the gas, from the reactants apart", "eV": {"r²SCAN+rVV10": 1.28, "HSE06-D3(BJ)": 1.14, "optB88-vdW": 1.31, "rev-vdW-DF2": 1.23, "ωB97M-V": 1.06}, "agreement": "The slab's 5 methods with dispersion agree on the sign, and span 0.25 eV, or 20% of r²SCAN+rVV10's value."}, {"quantity": "the same, with the product in its settled form", "eV": {"r²SCAN+rVV10": 1.09, "HSE06-D3(BJ)": 1.01, "optB88-vdW": 1.14, "rev-vdW-DF2": 1.09, "ωB97M-V": 0.89}, "agreement": "The slab's 5 methods with dispersion agree on the sign, and span 0.25 eV, or 23% of r²SCAN+rVV10's value."}, {"quantity": "desorption energy of the by-product, which includes the surface's relaxation afterwards, with no barrier searched for", "eV": {"r²SCAN+rVV10": 0.36, "HSE06-D3(BJ)": 0.31, "optB88-vdW": 0.36, "rev-vdW-DF2": 0.27, "ωB97M-V": 0.31}, "agreement": "The slab's 5 methods with dispersion agree on the sign, and span 0.09 eV, or 25% of r²SCAN+rVV10's value."}], "notes": ["HSE06-D3(BJ)'s values are less sure, since the program warned of the surface before the step, the path's start, the saddle, the path's end, the surface after the step, the approximate top, the settled product and the products together on the surface (dispersion reference change)."], "states": [{"state": "the approximate top", "lengths_Å": {"H110–Cl108": 1.48, "Mo105–H109": 1.82, "H109–H110": 1.13, "Mo105–Cl108": 2.67}, "bonded_neighbours_Å": {"Mo105": "O107 1.67, O106 1.71, O8 1.92, O43 2.36, H109 1.82, H110 2.12, Cl108 2.67", "Cl108": "H110 1.48, Mo105 2.67", "H109": "Mo105 1.82", "H110": "Cl108 1.48, Mo105 2.12"}, "bader_charges_e": {"Mo105": 2.58, "Cl108": -0.42, "H109": -0.29, "H110": 0.32}, "gap_eV": {"r²SCAN+rVV10": 2.33, "HSE06-D3(BJ)": 3.16}, "dipole_e_Å": 0.15}, {"state": "the surface after the step", "is": "a minimum", "lengths_Å": {"Mo105–H109": 1.71}, "bonded_neighbours_Å": {"Mo105": "O107 1.68, O106 1.71, O8 1.92, O43 2.26, H109 1.71", "H109": "Mo105 1.71"}, "bader_charges_e": {"Mo105": 2.51, "H109": -0.28}, "gap_eV": {"r²SCAN+rVV10": 2.32, "HSE06-D3(BJ)": 3.23}, "band_edges_from_the_vacuum_eV": {"r²SCAN+rVV10": {"highest_filled": -8.49, "lowest_empty": -6.17}, "HSE06-D3(BJ)": {"highest_filled": -9.2, "lowest_empty": -5.96}}, "dipole_e_Å": 0.09}, {"state": "the settled product", "bonded_neighbours_Å": {"Mo105": "O106 1.68, O107 1.69, O8 2.03, O43 2.20, H109 1.72", "H109": "Mo105 1.72"}, "bader_charges_e": {"Mo105": 2.49, "H109": -0.28}, "gap_eV": {"r²SCAN+rVV10": 1.75, "HSE06-D3(BJ)": 2.63}, "dipole_e_Å": 0.01}, {"state": "the products together on the surface", "bonded_neighbours_Å": {"Mo105": "O107 1.67, O106 1.72, O8 1.96, O43 2.33, H109 1.71, Cl108 2.87", "Cl108": "H110 1.29, Mo105 2.87", "H109": "Mo105 1.71", "H110": "Cl108 1.29"}, "bader_charges_e": {"Mo105": 2.51, "Cl108": -0.26, "H109": -0.28, "H110": 0.33}, "gap_eV": {"r²SCAN+rVV10": 2.24, "HSE06-D3(BJ)": 3.12}, "dipole_e_Å": 0.11}], "positions_Å": {"the approximate top": "O8 -1.54 5.03 17.04; O43 0.06 3.33 15.60; Mo105 -0.12 4.02 17.85; O106 -0.74 2.44 18.09; O107 0.08 4.64 19.39; Cl108 1.54 5.87 16.86; H109 1.60 3.45 17.64; H110 1.86 4.48 17.26", "the surface after the step": "O8 -1.46 5.08 16.83; O43 0.06 3.42 15.46; Mo105 0.03 4.14 17.60; O106 -0.31 2.53 18.10; O107 0.36 5.03 18.98; H109 1.65 4.19 17.06"}}, {"sort": "transfer of its hydrogen to the fragment's O", "equation": "MoO₂Cl* + H₂ → MoHOCl(OH)*", "reacting_bonds": {"where_the_path's_search_began": "at the grafted Mo, with the molecule's hydrogen going straight to the O", "bonds_to_form": ["H110–O107", "Mo105–H109"], "bonds_to_break": ["H109–H110"]}, "outcome": "One saddle was found on the path.", "values": [{"quantity": "barrier, from the bound molecule to the highest saddle", "eV": {"r²SCAN+rVV10": 1.46, "HSE06-D3(BJ)": 1.53, "optB88-vdW": 1.57}}, {"quantity": "energy of the highest saddle, from the reactants apart", "eV": {"r²SCAN+rVV10": 1.42, "HSE06-D3(BJ)": 1.49, "rev-vdW-DF2": 1.45, "ωB97M-V": 1.53}}, {"quantity": "reaction energy with all the products on the surface, from the reactants apart", "eV": {"r²SCAN+rVV10": 0.17, "HSE06-D3(BJ)": 0.1, "optB88-vdW": 0.27, "rev-vdW-DF2": 0.27, "ωB97M-V": 0.07}, "agreement": "The slab's 5 methods with dispersion agree on the sign, and span 0.20 eV, or 118% of r²SCAN+rVV10's value."}], "notes": ["HSE06-D3(BJ)'s values are less sure, since the program warned of the surface before the step, the path's start, the saddle and the path's end (dispersion reference change)."], "states": [{"state": "the saddle", "is": "a saddle", "energy_eV": 1.42, "lengths_Å": {"H110–O107": 1.24, "Mo105–H109": 1.85, "H109–H110": 1.08}, "angles_deg": {"H109–H110–O107": 138, "H110–H109–Mo105": 74}, "imaginary_wavenumber_per_cm": 1544, "bonded_neighbours_Å": {"Mo105": "O106 1.67, O107 1.79, O8 2.00, O43 2.41, H109 1.85, H110 1.87, Cl108 2.28", "O107": "H110 1.24, Mo105 1.79", "H109": "Mo105 1.85", "H110": "O107 1.24, Mo105 1.87"}, "bader_charges_e": {"Mo105": 2.57, "O107": -0.87, "H109": -0.27, "H110": 0.41, "sum over the atoms from the gas": 0.14}, "gap_eV": {"r²SCAN+rVV10": 2.12, "HSE06-D3(BJ)": 2.95}, "dipole_e_Å": 0.15}, {"state": "the path's end", "is": "a minimum", "energy_eV": 0.17, "lengths_Å": {"H110–O107": 0.97, "Mo105–H109": 1.7, "H109–H110": 2.62}, "bonded_neighbours_Å": {"Mo105": "O106 1.66, O107 1.84, O8 2.00, O43 2.42, H109 1.70, Cl108 2.32", "O107": "H110 0.97, Mo105 1.84", "H109": "Mo105 1.70", "H110": "O107 0.97"}, "bader_charges_e": {"Mo105": 2.52, "O107": -1.03, "H109": -0.22, "H110": 0.64, "sum over the atoms from the gas": 0.42}, "gap_eV": {"r²SCAN+rVV10": 1.76, "HSE06-D3(BJ)": 2.6}, "dipole_e_Å": 0.08}]}, {"sort": "addition of its H–H to the fragment's oxygen", "equation": "MoO₂Cl* + H₂ → (MoO₂Cl·H₂)*, with its H–H bond parted", "reacting_bonds": {"where_the_path's_search_began": "with its H going to an oxo ligand, and the H to an O atom bonded to one Mo", "bonds_to_form": ["H109–O107", "H110–O106"], "bonds_to_break": ["H109–H110"]}, "outcome": "One saddle was found on the path.", "doubts": ["Some of these results are doubtful; see the notes after them."], "values": [{"quantity": "barrier, from the bound molecule to the highest saddle", "eV": {"r²SCAN+rVV10": 1.69, "HSE06-D3(BJ)": 1.74, "optB88-vdW": 1.72, "rev-vdW-DF2": 1.64}, "agreement": "The slab's 4 methods with dispersion span 0.10 eV, or 6% of r²SCAN+rVV10's value."}, {"quantity": "energy of the highest saddle, from the reactants apart", "eV": {"r²SCAN+rVV10": 1.65, "HSE06-D3(BJ)": 1.7, "optB88-vdW": 1.65, "rev-vdW-DF2": 1.59}, "agreement": "The slab's 4 methods with dispersion agree on the sign, and span 0.11 eV, or 7% of r²SCAN+rVV10's value."}, {"quantity": "reaction energy with all the products on the surface, from the reactants apart", "eV": {"r²SCAN+rVV10": -0.98, "HSE06-D3(BJ)": -1.21, "optB88-vdW": -0.51, "rev-vdW-DF2": -0.56}, "agreement": "The slab's 4 methods with dispersion agree on the sign, and span 0.70 eV, or 71% of r²SCAN+rVV10's value."}], "notes": ["HSE06-D3(BJ)'s values are less sure, since the program warned of the surface before the step, the path's start, the saddle and the path's end (dispersion reference change)."], "states": [{"state": "the saddle", "is": "a saddle", "energy_eV": 1.65, "lengths_Å": {"H109–O107": 1.28, "H110–O106": 1.33, "H109–H110": 1.03}, "angles_deg": {"H110–H109–O107": 124, "H109–H110–O106": 121}, "imaginary_wavenumber_per_cm": 1822, "bonded_neighbours_Å": {"O106": "Mo105 1.75", "O107": "Mo105 1.76", "H109": "none", "H110": "none"}, "bader_charges_e": {"O106": -0.78, "O107": -0.79, "H109": 0.2, "H110": 0.17, "sum over the atoms from the gas": 0.37}, "gap_eV": {"r²SCAN+rVV10": 0.09, "HSE06-D3(BJ)": 0.5}, "dipole_e_Å": 0.2}, {"state": "the path's end", "is": "a minimum", "energy_eV": -0.98, "lengths_Å": {"H109–O107": 0.97, "H110–O106": 0.98, "H109–H110": 3.8}, "bonded_neighbours_Å": {"O106": "H110 0.98, Mo105 1.83", "O107": "H109 0.97, Mo105 1.88", "H109": "O107 0.97", "H110": "O106 0.98"}, "bader_charges_e": {"O106": -1.05, "O107": -1.05, "H109": 0.61, "H110": 0.65, "sum over the atoms from the gas": 1.25}, "moments_muB": {"cell": 0.0, "Mo105": -0.73, "Mo45": 0.68}, "gap_eV": {"r²SCAN+rVV10": 0.67, "HSE06-D3(BJ)": 1.77}, "dipole_e_Å": 0.49, "other_bonds_since_the_reactants": "O23–Mo105 formed"}], "notes_on_the_results": {"doubts": ["A lower electronic state turned up at the path's end, and was relaxed there. The path itself was followed in a higher one.", "The single point of the saddle has a force of 0.12 eV/Å, where the run that made its structure had 0.02."]}}], "rates": {"about": "Rates are by transition-state theory, from each named method's energies on r²SCAN+rVV10's structures, with a value for each temperature. The spread is the range of the methods' logarithms. rev-vdW-DF2 and optB88-vdW are close kin, so their agreement shows little. Gases are ideal, with their translation, rigid rotation, symmetry number and spin. Calculated vibrations are r²SCAN+rVV10's harmonic ones, of the whole molecule and of the surface's light atoms that it engages. A small imaginary one counts as real, and any under 50 cm⁻¹ is raised to that. Estimated vibrations come from a rule of ours, which turns a gas's rigid motions into soft vibrations and is fitted to calculated ones, so their prefactors are only typical ones. On 919 calculated states, most of them outside that fit, it misses the free energy's thermal part by 12% on average (about 13-fold in a rate at 280 °C), and by far more with bulky ligands, so it's shifted to match a like calculated state where there is one. Where H₂ meets a precursor's fragment, the estimate for a top or an added product is instead the median of the like calculated ones, which misses those by 7% on average. Every site is taken to cover 0.2 nm², to match the calculated one, to ignore its neighbours and to trap each molecule that strikes it while it's empty. Desorption follows from that by detailed balance. “At once” marks a constant over kT/h, about 10¹³ s⁻¹, where this theory fails and no spread is given. A reaction's rate is how fast an unreacted site is converted for good, if that were its only reaction. A product can fall back until its by-product leaves, or until a further step uses it up, which is assumed to take a second. Only the time that a site spends unreacted is counted, so a rate can exceed that step's. The rate includes the wait for a molecule, so it can't exceed the collisions, and methods that all reach that limit may still differ on the barrier. Tunnelling, other conformers and a weakly bound molecule's free gliding are left out, so the spread isn't the whole error. These are single steps on an ideal face, and not rates of growth.", "celsius": [150, 250, 350, 450], "log10_collisions_with_a_site_per_second": [5.3, 5.2, 5.2, 5.1], "the_whole_molecule": {"vibrations": "calculated", "entropy_of_adsorption_J_per_mol_K_at_250_C_and_1_bar": -50, "desorption": {"log10_prefactor_per_second_at_250_C": 11.6, "log10_rate_constant_per_second": {"r²SCAN+rVV10": [12.2, 12.1, 12.0, 11.9], "rev-vdW-DF2": [12.1, 12.0, 11.9, 11.8], "optB88-vdW": [11.9, 11.9, 11.8, 11.7], "HSE06-D3(BJ)": [12.2, 12.1, 12.0, 11.9], "spread": [0.3, 0.2, 0.2, 0.2]}}, "log10_share_of_sites_taken_if_it_did_not_react": {"r²SCAN+rVV10": [-6.9, -6.9, -6.8, -6.8], "rev-vdW-DF2": [-6.8, -6.8, -6.7, -6.7], "optB88-vdW": [-6.6, -6.6, -6.6, -6.6], "HSE06-D3(BJ)": [-6.9, -6.9, -6.8, -6.8], "spread": [0.3, 0.3, 0.2, 0.2]}}, "reactions": [{"equation": "MoO₂Cl* + H₂ → MoHO₂* + HCl", "note": "An approximate top stands in for its transition state, so its rate is rough.", "vibrations": "calculated and estimated", "over_its_transition_state_from_the_bound_molecule": {"log10_prefactor_per_second_at_250_C": 9.1, "arrhenius_activation_energy_eV_at_250_C": {"r²SCAN+rVV10": 1.23, "rev-vdW-DF2": 1.26, "optB88-vdW": 1.31, "HSE06-D3(BJ)": 1.22}, "log10_rate_constant_per_second": {"r²SCAN+rVV10": [-5.5, -2.7, -0.8, 0.6], "rev-vdW-DF2": [-5.9, -3.0, -1.0, 0.4], "optB88-vdW": [-6.5, -3.5, 0.0], "HSE06-D3(BJ)": [-5.4, -2.6, -0.7, 0.7]}}, "log10_reverse_rate_constant_per_second": {"r²SCAN+rVV10": [9.0, 9.6, 10.3], "rev-vdW-DF2": [9.1, 9.6, 10.3], "optB88-vdW": [8.6, 9.3, 9.7], "HSE06-D3(BJ)": [8.1, 8.8, 9.3, 9.7], "ωB97M-V": [5.9, 7.1, 7.9, 8.5]}, "desorption_of_its_by_product": {"log10_rate_constant_per_second": {"r²SCAN+rVV10": [12.8, "at once", "at once", "at once"], "rev-vdW-DF2": ["at once", "at once", "at once", "at once"], "optB88-vdW": [12.8, "at once", "at once", "at once"], "HSE06-D3(BJ)": ["at once", "at once", "at once", "at once"], "ωB97M-V": ["at once", "at once", "at once", "at once"]}}, "log10_chance_that_a_colliding_molecule_reacts_before_it_leaves": {"r²SCAN+rVV10": [-17.7, -14.8, -12.8, -11.3], "rev-vdW-DF2": [-17.9, -15.0, -13.0, -11.5], "optB88-vdW": [-18.4, -15.4, -13.3, -11.8], "HSE06-D3(BJ)": [-17.5, -14.7, -12.7, -11.3], "spread": [0.9, 0.7, 0.6, 0.5]}, "log10_rate_per_site_per_second_if_it_were_the_only_reaction": {"r²SCAN+rVV10": [-12.4, -9.6, -7.6, -6.2], "rev-vdW-DF2": [-12.7, -9.8, -7.8, -6.3], "optB88-vdW": [-13.1, -10.1, -8.1, -6.6], "HSE06-D3(BJ)": [-12.3, -9.5, -7.5, -6.1], "spread": [0.8, 0.6, 0.6, 0.5]}}, {"equation": "MoO₂Cl* + H₂ → MoHOCl(OH)*", "note": "By r²SCAN+rVV10 at 250 °C its product mostly falls back, so its rate rests on the assumed further step, and would be higher if that is quicker.", "vibrations": "calculated", "over_its_transition_state_from_the_bound_molecule": {"log10_prefactor_per_second_at_250_C": 9.2, "log10_rate_constant_per_second": {"r²SCAN+rVV10": [-7.8, -4.5, -2.3, -0.8], "rev-vdW-DF2": [-8.3, -4.9, -2.7, -1.1], "optB88-vdW": [-9.1, -5.6, -3.2], "HSE06-D3(BJ)": [-8.6, -5.2, -2.9, -1.2]}}, "log10_rate_per_site_per_second_if_it_were_the_only_reaction": {"r²SCAN+rVV10": [-14.8, -13.3, -12.9, -12.5], "rev-vdW-DF2": [-15.4, -14.2, -13.6, -13.2], "optB88-vdW": [-15.9, -14.3, -13.7, -13.2], "HSE06-D3(BJ)": [-15.5, -12.7, -12.2, -12.0], "spread": [1.1, 1.6, 1.2]}}, {"equation": "MoO₂Cl* + H₂ → (MoO₂Cl·H₂)*, with its H–H bond parted", "vibrations": "calculated and estimated", "over_its_transition_state_from_the_bound_molecule": {"log10_prefactor_per_second_at_250_C": 9.1, "log10_rate_constant_per_second": {"r²SCAN+rVV10": [-10.4, -6.6, -4.1, -2.3], "rev-vdW-DF2": [-9.7, -6.1, -3.7, -1.9], "optB88-vdW": [-10.7, -6.9, -4.3, -2.5], "HSE06-D3(BJ)": [-10.9, -7.1, -4.5, -2.6], "spread": [1.2, 1.0, 0.8, 0.7]}}, "log10_rate_per_site_per_second_if_it_were_the_only_reaction": {"r²SCAN+rVV10": [-17.3, -13.5, -10.9, -9.1], "rev-vdW-DF2": [-16.5, -12.9, -10.4, -8.7], "optB88-vdW": [-17.3, -13.5, -11.0, -9.1], "HSE06-D3(BJ)": [-17.8, -14.0, -11.3, -9.4], "spread": [1.3, 1.1, 0.9, 0.7]}}]}, "notes_on_the_results": {"doubts": ["D3's coefficients for Mo switch near these structures, by a step of about 0.18 eV for each such atom, so HSE06-D3(BJ)'s values are less sure."]}, "run_times": ["r²SCAN+rVV10 relaxation, with the learned potential PET-MAD choosing the steps, 14 runs (108 to 110 atoms): 63 to 1,458 s each on 16 vCPUs (AMD EPYC, Intel Xeon).", "r²SCAN+rVV10 single point, with a search for lower electronic states, 23 runs (108 to 110 atoms): 147 to 677 s each on 16 vCPUs (AMD EPYC, Intel Xeon).", "r²SCAN+rVV10 relaxation of a molecule in the DFT code, with the learned potential PET-MAD choosing the steps, 2 runs (2 atoms): 13 to 35 s each on 8 vCPUs (AMD EPYC, Intel Xeon).", "r²SCAN+rVV10 single point of a molecule in the DFT code, with a search for lower electronic states, 2 runs (2 atoms): 18 to 27 s each on 8 vCPUs (AMD EPYC, Intel Xeon).", "search for the step's paths with the learned potential PET-MAD and D3(BJ), 3 runs (110 atoms): 1,476 to 2,731 s each on 16 vCPUs (AMD EPYC).", "first guesses at the step's saddles with the learned potential PET-MAD and D3(BJ), 3 runs (110 atoms): 459 to 591 s each on 16 vCPUs (AMD EPYC).", "searches for saddles and their ends with a learned potential, and not DFT, 9 runs (110 atoms): 16 to 104 s each on one shared H100.", "turning groups about their bonds, with no energies, 3 runs: 2 s each on 4 vCPUs (Intel Xeon).", "checks of the proposed structures with the learned potential PET-MAD and D3(BJ), 3 runs (110 atoms): 207 to 246 s each on 8 vCPUs (AMD EPYC).", "r²SCAN+rVV10 search for saddles and their ends in the DFT code, with the learned potential PET-MAD choosing the steps, 3 runs (110 atoms): 1,804 to 8,225 s each on 16 vCPUs (AMD EPYC).", "anneals by molecular dynamics, and relaxations with a learned potential, and not DFT, 3 runs (108 to 110 atoms): 14 to 54 s each on one shared H100.", "rev-vdW-DF2 single point, with a search for lower electronic states, 2 runs (108 atoms): 135 to 283 s each on 16 vCPUs (Intel Xeon).", "optB88-vdW single point, with a search for lower electronic states, 2 runs (108 atoms): 41 to 240 s each on 16 vCPUs (AMD EPYC, Intel Xeon).", "HSE06-D3(BJ) single point, with a search for lower electronic states (108 atoms): 459 s on 16 vCPUs (AMD EPYC).", "ωB97M-V single point, with a search for lower electronic states, 2 runs (108 atoms): 52 to 56 s each on one H100.", "rev-vdW-DF2 single point of a molecule in the DFT code, with a search for lower electronic states, 2 runs (2 atoms): 10 to 15 s each on 8 vCPUs (AMD EPYC).", "optB88-vdW single point of a molecule in the DFT code, with a search for lower electronic states, 2 runs (2 atoms): 10 to 16 s each on 8 vCPUs (AMD EPYC).", "HSE06-D3(BJ) single point of a molecule in the DFT code, with a search for lower electronic states, 2 runs (2 atoms): 9 to 17 s each on 8 vCPUs (AMD EPYC).", "ωB97M-V single point of a molecule in the DFT code, with a search for lower electronic states, 2 runs (2 atoms): 25 to 42 s each on 8 vCPUs (AMD EPYC).", "HSE06-D3(BJ) single point, with a search for lower electronic states (108 atoms): 24 s on one H100.", "rev-vdW-DF2 single points on 4 structures in the DFT code, with a search for lower electronic states (110 atoms): 200 s on 16 vCPUs (AMD EPYC).", "optB88-vdW single points on 4 structures in the DFT code, with a search for lower electronic states (110 atoms): 200 s on 16 vCPUs (AMD EPYC).", "HSE06-D3(BJ) single points on 4 structures in the DFT code, with a search for lower electronic states (110 atoms): 1,717 s on 16 vCPUs (AMD EPYC).", "ωB97M-V single points on 4 structures in the DFT code, with a search for lower electronic states (110 atoms): 8,613 s on 16 vCPUs (AMD EPYC).", "rev-vdW-DF2 single points on 3 structures in the DFT code, with a search for lower electronic states, 2 runs (110 atoms): 337 to 473 s each on 16 vCPUs (AMD EPYC, Intel Xeon).", "optB88-vdW single points on 3 structures in the DFT code, with a search for lower electronic states, 2 runs (110 atoms): 187 to 366 s each on 16 vCPUs (AMD EPYC).", "HSE06-D3(BJ) single points on 3 structures in the DFT code, with a search for lower electronic states, 2 runs (110 atoms): 71 to 73 s each on one H100.", "ωB97M-V single points on 3 structures in the DFT code, with a search for lower electronic states (110 atoms): 149 s on one H100.", "r²SCAN+rVV10 force constants by finite differences in the DFT code, 9 runs (108 to 110 atoms): 147 to 779 s each on 16 vCPUs (AMD EPYC, Intel Xeon).", "r²SCAN+rVV10 force constants by finite differences in the DFT code (2 atoms): 25 s on 8 vCPUs (AMD EPYC).", "r²SCAN+rVV10 single point, with a search for lower electronic states, 3 runs (108 to 110 atoms): 108 to 299 s each on 32 vCPUs (AMD EPYC, Intel Xeon).", "r²SCAN+rVV10 relaxation, with the learned potential PET-MAD choosing the steps, 2 runs (108 to 110 atoms): 45 to 49 s each on 32 vCPUs (AMD EPYC).", "rev-vdW-DF2 single point, with a search for lower electronic states, 2 runs (110 atoms): 33 to 47 s each on 32 vCPUs (AMD EPYC, Intel Xeon).", "optB88-vdW single point, with a search for lower electronic states, 2 runs (110 atoms): 50 to 55 s each on 32 vCPUs (Intel Xeon).", "HSE06-D3(BJ) single point, with a search for lower electronic states, 2 runs (110 atoms): 203 to 325 s each on 32 vCPUs (AMD EPYC, Intel Xeon).", "ωB97M-V single point, with a search for lower electronic states, 2 runs (110 atoms): 1,003 to 1,907 s each on 32 vCPUs (Intel Xeon).", "r²SCAN+rVV10 force constants by finite differences in the DFT code (110 atoms): 318 s on 32 vCPUs (Intel Xeon)."]}